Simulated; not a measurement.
{"formula": "Tl2Pd3(P2O7)2", "space_group": "Imma", "property": "band gap under pressure", "method": {"name": "r²SCAN, from cells of slightly less and more volume with the shape and atoms relaxed, at 0 K", "program": "dft", "known_error": "In our tests of r²SCAN on nine mostly stiff crystals without moments, the gap's dE/d ln V was on average 1.0 eV from the measured one and its dE/dP 7 meV per GPa, though a soft crystal's error per GPa can be many times that."}, "notes": ["The slopes leave out spin–orbit coupling, which can change them.", "The remaining notes are on the crystal's structure and ground state.", "In our tests on compounds of Rh, Ir, Pd, Pt or Au with oxygen or a halogen, the gap in r²SCAN was typically 30 to 50% narrower than HSE06's, which may itself be too wide."], "caution": "Some of these results are doubtful; see the notes after them.", "structure": {"cell": {"a": 10.011, "b": 14.091, "c": 10.034}, "sites": [["Tl", "8h", 0, 0.0258, 0.3116], ["Pd", "4a", 0, 0, 0], ["Pd", "4c", 0.25, 0.25, 0.25], ["Pd", "4e", 0, 0.25, 0.55], ["P", "16j", 0.2187, 0.1495, 0.978], ["O", "8i", 0.1682, 0.25, 0.9209], ["O", "16j", 0.1324, 0.142, 0.5545], ["O", "16j", 0.1426, 0.0733, 0.9028], ["O", "16j", 0.1867, 0.1465, 0.1269]], "relaxed_in": "r²SCAN", "starting_structure": "a calculated one from the Materials Project"}, "values": {"gap_slope_with_pressure_meV_per_GPa": 7.6, "gap_slope_with_log_volume_eV": -0.16, "least_direct_gap_slope_with_log_volume_eV": -0.63, "hydrostatic_bulk_modulus_GPa": 21.1}, "ground_state": {"method": "r²SCAN", "program": "dft", "energy_above_hull_meV_per_atom": 0, "band_gap_eV": 1.73, "band_gap_with_spin_orbit_eV": 1.7, "magnetic_order": "none"}, "notes_on_the_results": {"notes": ["With 2% less and more volume (steps of 0.02 in ln V), and the shape and atoms relaxed, the pressure changes by +0.46 and −0.39 GPa, which is a bulk modulus of 21.1 GPa. Each 1% of volume changes a by 0.08%, b by 0.20% and c by 0.71%.", "The r²SCAN gap changes by +3 meV when squeezed and by −3 meV when stretched, so dE/d ln V is −0.16 eV and dE/dP is 7.6 meV per GPa.", "The least direct gap changes by +13 meV when squeezed and by −12 meV when stretched, so its dE/d ln V is −0.63 eV and its dE/dP is 29.9 meV per GPa.", "Its elastic constants didn't settle whether the structure is mechanically stable, and these results are for it with its symmetry kept.", "A slope of under 1 eV in the volume is within the method's error, so even its sign is unsure."]}, "run_times": {"this_property": ["r²SCAN relaxation in a fixed cell, 6 runs (46 atoms, 72 k-points): from 48 s (2 steps) to 3.2 min (7 steps) on 16 vCPUs, summing to 12 min.", "r²SCAN single point with band energies, 3 runs (46 atoms, 16 k-points, bands at 36 k-points): 15 to 28 s each on 16 vCPUs (AMD EPYC), summing to 59 s.", "Together these used 3.5 vCPU-hours."]}}